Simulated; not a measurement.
{"formula": "Ag2MgSiSe4", "space_group": "I-42m", "property": "piezoelectric response", "method": {"name": "r²SCAN+rVV10, from the Berry phases and stresses of strained cells, the Born charges and the vibrations at Γ, at 0 K, with the response to a field in r²SCAN", "program": "dft", "known_error": "In our tests of r²SCAN on three crystals like wurtzite, d₃₃ was 2 to 20% from the measured one, and a soft crystal's coefficients, or those whose electrons' and atoms' parts largely cancel, can be much further off."}, "notes": ["The coefficients are the independent ones of one domain, in Voigt's notation, with x along a and y in the plane of a and b. e is for a held strain, and d for a free crystal.", "The remaining notes are on the crystal's structure and ground state.", "r²SCAN+rVV10 puts Cu's and Ag's filled d levels too high, so such a compound's gap is typically 0.6 to 1.1 eV too narrow, and can close."], "structure": {"cell": {"a": 5.743, "c": 12.034}, "sites": [["Ag", "4d", 0, 0.5, 0.25], ["Mg", "2a", 0, 0, 0], ["Si", "2b", 0, 0, 0.5], ["Se", "8i", 0.2267, 0.2267, 0.3874]], "relaxed_in": "r²SCAN+rVV10", "starting_structure": "a calculated one, made by putting other elements into a structure from the Materials Project or the Crystallography Open Database and relaxing it with the learned potential PET-OMat"}, "values": {"largest_longitudinal_e_C_per_m2": 0.27, "largest_longitudinal_d_pC_per_N": 7.9, "largest_shear_d_pC_per_N": 14.1, "size_of_hydrostatic_d_pC_per_N": 0.0, "largest_longitudinal_g_mV_m_per_N": 101, "largest_thickness_coupling_k2_percent": 1.2, "largest_shear_thickness_coupling_k2_percent": 4.4, "largest_clamped_film_e31f_C_per_m2": 0.31, "largest_harvesting_figure_GPa": 1.2, "e_C_per_m2": {"e14": -0.21, "e36": -0.28}, "d_pC_per_N": {"d14": -13.6, "d36": -14.1}, "elastic_constants_GPa": {"C11": 68.8, "C12": 51.5, "C13": 50.0, "C33": 72.7, "C44": 15.7, "C66": 20.2}}, "ground_state": {"method": "r²SCAN+rVV10", "program": "dft", "energy_above_hull_meV_per_atom": 55, "magnetic_order": "none"}, "notes_on_the_results": {"notes": ["The longitudinal e is largest in size along (x, y, z) = (0.58, 0.58, 0.58), at −0.27 C/m². Of that, +0.61 comes from the electrons with the atoms held, and −0.88 from the atoms' shifts.", "A plate's most nearly longitudinal thickness vibration has a coupling k² of up to 1.2%, with the plate's normal along (x, y, z) = (0.57, 0.57, 0.59). Along it, the static permittivity with the cell held is 8.5, and the stiffness against stretching is 80 GPa. A shear thickness vibration's k² is up to 4.4%, with the normal along (x, y, z) = (0.68, 0.00, 0.73). Its motion is along (x, y, z) = (0.00, 1.00, 0.00), with an e of 0.25 C/m² in size and a stiffness at zero field of 17.8 GPa. The static permittivity along that normal is 8.5.", "In a film that its substrate holds in the plane, the transverse coefficient e₃₁,f, which is the charge on its faces for a stretch in the plane, is up to 0.31 C/m² in size, with the film's normal along (x, y, z) = (0.56, 0.56, 0.62). With that normal, e₃₁,f is +0.31 C/m² for a stretch along (x, y, z) = (0.71, −0.71, 0.00), against +0.26 for one across that. Of the +0.31, −0.60 comes from the electrons with the atoms held, and +0.91 from the atoms' shifts. The harvesting figure e₃₁,f²/ε is up to 1.2 GPa, with the normal along (x, y, z) = (0.56, 0.56, 0.62), where the film's relative permittivity is 8.6.", "In size, the largest longitudinal d is 7.9 pC/N, along (x, y, z) = (0.58, 0.58, 0.58). The largest voltage coefficient g of a plate with electrodes on its faces, which is d over the free crystal's permittivity, both along its normal, is 101 mV m/N, along (x, y, z) = (0.58, 0.58, 0.58). The largest shear coefficient of any cut is 14.1 pC/N in size, with the field along c, and the shear in the plane normal to the field. The crystal isn't polar, so an equal pressure on all sides gives no polarisation."]}, "run_times": {"this_property": ["r²SCAN+rVV10 finite-difference Γ-point phonons with their ground state (8 atoms, 147 k-points): 63 s on 16 vCPUs (AMD EPYC).", "r²SCAN DFPT permittivity and Born charges with their ground state (8 atoms, 147 k-points, further k-points of its own for the field's response): 32 s on 16 vCPUs (AMD EPYC).", "r²SCAN+rVV10 single point with Berry-phase polarisation, 5 runs (8 atoms, 6×6×6 k-mesh): 44 to 83 s each on 4 vCPUs (AMD EPYC), summing to 5.7 min.", "Together these used 48 vCPU-minutes."]}}